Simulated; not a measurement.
{"material": "amorphous Si₈₉Zr₁₁ oxynitride with 40% N", "nominal_atomic_percent": {"N": 25.0, "O": 37.5, "Si": 33.38, "Zr": 4.13}, "how_its_cells_were_made": "The learned potential PET-MAD-S 1.6 cooled 6 melts of about 97 atoms (starting temperature 3800 to 4300 K) at 84 to 94 K/ps, with its pressure corrected to DFT's, to 45% of their starting temperature, and then to 300 K in a few ps. VASP, in r²SCAN+rVV10 without spin, then relaxed each glass's atoms and volume at 0 K. Springs kept the hot anions from pairing. So fast a quench leaves more disorder than a real glass has, and the composition may really crystallise or unmix.", "cell": "Number 4 of 6. One cell's values scatter about the glass's.", "atoms_in_the_cell": {"N": 24, "O": 36, "Si": 32, "Zr": 4}, "structure": {"method": "A learned potential's quench, last relaxed in r²SCAN+rVV10 by our DFT code.", "cubic_cell_side_angstrom": 10.754, "positions_angstrom": {"N": [[3.7, 7.14, 7.8], [4.1, 8.45, 10.29], [2.0, 8.45, 4.72], [8.14, 9.26, 0.9], [5.38, 5.92, 9.32], [1.1, 6.19, 3.31], [8.67, 2.47, 6.9], [1.55, 9.64, 8.9], [7.41, 9.24, 3.69], [0.91, 1.05, 5.54], [10.23, 0.41, 8.04], [4.32, 1.5, 1.49], [8.99, 0.03, 5.57], [8.29, 2.47, 4.11], [10.57, 10.67, 0.28], [5.49, 3.04, 3.47], [2.96, 7.29, 2.03], [7.01, 0.87, 2.35], [9.47, 0.28, 2.65], [0.19, 4.17, 5.66], [5.88, 7.87, 1.72], [7.85, 5.96, 7.78], [9.55, 8.68, 9.21], [6.99, 4.39, 5.48]], "O": [[4.72, 0.57, 4.0], [8.81, 2.67, 1.24], [2.73, 0.14, 10.67], [7.55, 4.58, 2.74], [4.06, 3.94, 0.22], [7.95, 8.35, 6.25], [2.32, 1.78, 8.08], [7.84, 4.32, 9.92], [1.81, 2.73, 10.63], [3.22, 4.5, 2.6], [1.79, 5.26, 0.62], [4.77, 8.09, 4.12], [4.04, 10.44, 8.51], [2.75, 4.71, 8.92], [6.24, 8.28, 8.31], [6.61, 1.01, 5.73], [3.01, 3.09, 4.74], [7.51, 6.89, 10.35], [8.16, 1.72, 9.56], [5.82, 6.81, 6.25], [4.54, 5.27, 4.66], [3.76, 9.69, 1.94], [0.16, 9.28, 6.69], [6.34, 2.72, 0.45], [4.77, 9.8, 6.12], [9.34, 5.66, 4.34], [9.92, 8.56, 4.51], [10.48, 2.75, 8.96], [6.99, 6.72, 4.0], [0.71, 8.98, 2.32], [1.64, 0.63, 2.2], [0.32, 6.72, 5.91], [4.67, 4.56, 7.1], [8.52, 6.89, 1.95], [4.65, 2.01, 9.36], [4.33, 1.53, 6.63]], "Si": [[7.01, 3.63, 3.96], [5.59, 5.22, 5.9], [0.25, 5.57, 4.7], [6.2, 8.02, 3.43], [4.04, 3.93, 3.86], [4.2, 8.25, 1.28], [4.78, 2.51, 0.15], [5.09, 0.53, 5.58], [8.18, 5.98, 3.22], [4.04, 5.49, 8.29], [0.01, 9.47, 8.42], [7.13, 5.68, 9.35], [1.72, 7.91, 3.09], [0.47, 8.25, 5.43], [7.45, 7.68, 0.97], [7.83, 2.88, 10.67], [5.44, 1.45, 2.8], [3.09, 0.34, 1.5], [3.87, 1.25, 8.16], [10.51, 0.23, 6.32], [0.24, 10.53, 1.94], [4.9, 7.58, 9.0], [8.54, 1.74, 2.56], [7.08, 7.39, 7.2], [2.53, 4.15, 10.46], [9.28, 1.85, 8.36], [8.13, 1.5, 5.57], [7.95, 10.19, 2.37], [9.41, 9.54, 10.58], [3.05, 9.67, 9.56], [8.51, 9.24, 5.02], [2.28, 5.71, 2.11]], "Zr": [[0.98, 1.21, 9.65], [1.66, 2.71, 6.13], [3.86, 8.13, 5.85], [8.87, 4.5, 6.42]]}}, "density": {"method": "The volume that VASP's r²SCAN+rVV10 gave after the learned potential's quench.", "known_error": "It was 4% from the measured density (root mean square) in 45 oxide glasses and dense films.", "g_per_cm3": 2.9}, "thermal_conductivity": {"method": "Calculated by the harmonic theory of Allen and Feldman, in r²SCAN+rVV10 without spin, by our plane-wave PAW DFT code. That relaxed the cell's atoms again at its volume, to 0.003 eV/Å, and found its force constants by perturbation theory, at 500 eV and Γ. They were interpolated to 4×4×4 wavevectors, with the long-ranged forces of the Born charges. A mode's diffusivity sums its couplings to the others by the heat flux, and we gave that sum's delta function a Gaussian's standard deviation of 1.7 meV, which is four spacings of the lower half of the modes. The modes have Bose–Einstein statistics, and the structure is frozen at every temperature. Anharmonicity, the long free paths of sound waves, any electrons' heat and a film's interfaces are left out.", "known_error": "It usually reads low, and it failed its check on films. For about 55 bulk oxide glasses at room temperature, it gave a median 0.8 of the measured value, and 0.65 to 1.1 for eight in ten. About a quarter of those were measured as diffusivities, which we multiplied by our own heat capacities. For 19 oxide and nitride films the median was 0.8 too, but that range was 0.5 to 1.6, and it predicted the changes between one laboratory's films no better than assuming none. In–Zn and In–Ga–Zn oxides read 0.45 to 0.75, and no oxide of Hf or Zr could be checked. Other temperatures are nearly unchecked, and the cold values can be much lower still, as Si₃N₄'s was at 100 K.", "at_300_k_w_per_m_k": 0.948, "along_x_y_and_z_at_300_k_w_per_m_k": [0.903, 0.906, 1.03], "by_temperature_w_per_m_k": {"100 K": 0.417, "150 K": 0.615, "200 K": 0.76, "250 K": 0.866, "300 K": 0.948, "400 K": 1.06, "500 K": 1.13, "600 K": 1.18}}, "dielectric_response": {"method": "Perturbation theory in r²SCAN+rVV10 by our DFT code, on a shifted 2×2×2 mesh, with the ions' part from the harmonic modes at Γ. One soft mode can dominate that part in a cell.", "known_error": "These weren't themselves checked against measurements. In 356 oxide cells both constants were a median 2% above those of a method in VASP, whose static constant erred by about 25% against measured oxides. That one was 1.6 to 1.8 times too high for five of nine films with much La or Zr, and only 0.4 to 0.6 of the four highest measured constants, those of Nb₂O₅, SrTa₂O₆, LaLuO₃ and a bismuth borate.", "electronic_dielectric_constant": 3.14, "static_dielectric_constant": 6.58, "mean_born_charges_e": {"N": -2.26, "O": -1.88, "Si": 3.27, "Zr": 4.31}}, "run_times": ["r²SCAN+rVV10 relaxation, perturbation theory with a field and Allen–Feldman sums in our DFT code (96 atoms): 377 s on 16 vCPUs (AMD EPYC)."]}